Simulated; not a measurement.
{"material": "amorphous SiO₂/largely crystalline HfO₂ with an oxide layer of 75% Al and 25% Hg", "family": "dipole layers between amorphous silica and largely crystalline hafnia", "design": {"dopant": "Al", "codopant": "Hg", "share": 25}, "added_cations_1e14_per_cm2": {"Al": 5.44, "Hg": 1.81}, "method": "Learned potentials made this structure. NEP89 quenched the two films, and PET-MAD relaxed them, and then, with every mass set to 25 u, melted the middle of the stack at 5000 K, held it at 3200 K for 4.5 ps, cooled it to 1400 K in 9 ps and then to 100 K, and relaxed it. r²SCAN at 500 eV (PAW, Γ point, dipole correction) then relaxed it for up to 12 steps, towards 0.12 eV/Å. Atoms tagged 0 stayed where the potentials put them, and those tagged 2 moved as one body. The undoped stacks' and crystalline oxides' values were calculated beforehand in the DFT code, with the same PAW files. A threshold shift is the vacuum step of a blank, which is the same stack with a layer of HfO₂, less this stack's.", "check_against_measurements": "This method missed its check: for six elements, differences between mean shifts were 0.32 V off, where 0.25 was allowed and predicting no change gives 0.44. That supports a large change's direction, and not its size. The other quantities are unchecked. Measured with Al alone, in other stacks: +40 mV for each 10¹⁴/cm² (Suarez-Segovia et al., IEEE Electron Device Letters), and +0.12 V for 0.56 nm of its oxide (Zheng et al., IEEE Transactions on Electron Devices, 2022). No measured shift was compared for Hg.", "limits": "There is no silicon channel, gate metal or fixed charge, and the layer was put at the interface by hand. The potentials have no explicit long-range electrostatics. PET-MAD's energies favour large dipoles more than r²SCAN's do, so it probably exaggerates differences between layers. The slab's free faces can set its gap. The melt's height is fixed by an assumed volume for each oxide, which the added thickness mostly repeats.", "note": "This is one small glass. Its step scatters from glass to glass by 0.6 to 1.2 V, depending on the layer, so only the mean of many is a prediction. A state's shares are as the DFT code divides it among the atoms, and another division would give other shares.", "zero_of_the_shifts": "The blank only adds HfO₂ to HfO₂, which should shift nothing, yet its vacuum step lies 0.26 ± 0.05 V from that of the stack with no layer, for an unknown cause. So the zero of these shifts is unsure by about that much, and those from the blank were mostly more negative than the measured ones.", "threshold_shift_of_all_cells_V": {"mean": -0.363, "standard_error": 0.088, "cells": 101, "mean_from_the_stack_with_no_layer": -0.082}, "r2SCAN": {"vacuum_step_hafnia_less_silica_eV": -0.796, "slab_gap_eV": 2.78, "highest_filled_state_shares": {"O": 0.95, "Si": 0.0, "Hf": 0.04, "Al": 0.0, "Hg": 0.0}, "lowest_empty_state_shares": {"O": 0.49, "Si": 0.01, "Hf": 0.03, "Al": 0.04, "Hg": 0.42}, "threshold_shift_V": -0.894, "largest_force_left_eV_per_angstrom": 0.091, "dopants": {"Al": {"effective_coordination_number": 4.15, "oxygen_bond_angstrom": 1.805, "share_of_its_oxygens_on_Si": 0.28, "share_of_its_oxygens_on_Hf": 0.61}, "Hg": {"effective_coordination_number": 2.73, "oxygen_bond_angstrom": 2.179, "share_of_its_oxygens_on_Si": 0.17, "share_of_its_oxygens_on_Hf": 0.67}}, "Si_O_Si_bridges": 45, "oxygens_on_one_Si": 6, "O_O_bonds": 0}, "structure_from_the_learned_potentials": {"cell_angstrom": [10.5, 10.5, 29.0], "elements": "O O O O O O O O O Si O O Si Si O Si Si Si O O O O O O O Si O O O O O Si O O O O O O O O O O Si Si Si O Si O O O Si O O O Si Si O O Si Si Si O Si O Si Si O O Si O Si Si O Hf O O O O O O O Hf Hf O O O Hf Hf O Hf O O O Hf Hf O Hf O O O Hf O O O O O O Hf O O O O Hf O O Hf O Hf Hf O O O O Hf O Hf O O O O O Hf O Hf Hf O Hf Hf O Hf O Hf O O O O Al Al Al O O Hg O O O O Hg O Al Al O O Al", "tags": "1001000100101011101011011101100011011110001100100000001011101111101100002221211212211121211222111111121212112122211111221221121112222212212221221111111111111111111", "positions_angstrom": [[10.125, 3.774, 14.369], [7.977, 2.748, 7.069], [0.426, 9.484, 7.651], [2.931, 0.654, 13.304], [2.584, 2.646, 5.941], [4.185, 0.449, 6.403], [9.515, 9.741, 5.465], [2.638, 2.091, 10.81], [2.039, 4.202, 7.968], [7.746, 1.691, 8.264], [10.416, 9.764, 12.583], [6.371, 1.012, 7.808], [2.223, 0.929, 9.717], [0.568, 9.525, 6.025], [5.729, 4.294, 13.678], [5.317, 5.09, 9.848], [1.82, 6.17, 11.722], [9.56, 9.828, 8.439], [6.135, 0.268, 10.45], [1.297, 8.131, 5.527], [8.7, 6.199, 10.231], [3.44, 10.401, 9.893], [8.597, 4.931, 5.828], [0.34, 6.896, 11.851], [7.542, 2.31, 9.724], [0.431, 3.99, 13.003], [0.085, 3.268, 6.44], [8.312, 6.387, 12.708], [5.703, 6.346, 10.78], [8.351, 9.051, 7.684], [9.152, 0.88, 8.269], [5.559, 10.349, 7.061], [3.831, 2.961, 12.947], [9.902, 4.46, 11.836], [2.138, 6.81, 7.703], [0.767, 0.512, 10.339], [9.51, 9.31, 9.978], [6.522, 2.328, 12.112], [1.723, 4.979, 12.842], [9.245, 4.48, 8.411], [2.243, 1.184, 8.094], [7.773, 6.522, 7.779], [9.446, 6.024, 11.633], [4.838, 7.317, 11.716], [9.147, 3.828, 6.903], [1.614, 5.299, 5.645], [5.336, 3.395, 12.395], [8.038, 7.598, 5.442], [1.598, 0.23, 5.692], [6.657, 4.666, 9.038], [1.607, 3.85, 6.449], [4.051, 5.562, 8.961], [10.165, 6.702, 6.808], [6.602, 9.758, 5.921], [7.195, 1.378, 10.997], [1.216, 6.734, 6.368], [1.102, 2.452, 12.933], [5.717, 7.41, 13.084], [4.944, 9.83, 9.847], [2.69, 1.112, 6.524], [7.296, 7.287, 13.567], [1.801, 5.672, 10.186], [9.98, 10.341, 11.158], [4.827, 8.685, 10.948], [2.641, 1.958, 12.437], [8.066, 5.465, 8.959], [4.935, 3.96, 10.926], [8.653, 0.79, 11.46], [8.619, 6.443, 6.406], [5.19, 9.317, 8.292], [2.451, 5.576, 8.716], [8.099, 9.102, 6.072], [5.552, 3.95, 21.741], [4.082, 7.45, 23.128], [2.787, 2.203, 23.503], [3.92, 5.663, 18.814], [5.229, 9.2, 23.554], [7.064, 5.572, 19.838], [7.286, 3.148, 17.586], [8.082, 3.951, 21.551], [4.097, 0.541, 17.646], [6.669, 5.7, 22.032], [1.418, 2.203, 22.028], [9.733, 7.162, 19.288], [9.71, 4.296, 18.712], [9.947, 2.196, 16.588], [1.419, 9.202, 22.026], [0.217, 5.964, 18.14], [10.48, 2.2, 23.555], [2.885, 0.384, 19.304], [4.224, 7.55, 17.307], [2.788, 9.205, 23.501], [2.786, 5.706, 23.502], [4.082, 0.45, 23.131], [10.233, 1.72, 14.797], [4.178, 2.709, 18.969], [2.842, 4.092, 19.448], [4.013, 9.642, 15.539], [1.727, 2.23, 19.894], [1.576, 4.096, 17.874], [5.282, 9.35, 17.307], [2.832, 7.452, 21.544], [1.739, 9.243, 19.854], [5.227, 5.699, 23.554], [6.793, 9.231, 15.843], [8.037, 5.703, 23.507], [6.564, 0.519, 17.819], [5.358, 2.215, 17.48], [0.302, 3.952, 21.742], [4.466, 2.229, 15.519], [0.303, 7.452, 21.741], [10.481, 9.202, 23.554], [9.333, 7.451, 23.134], [9.283, 9.856, 18.251], [9.283, 1.964, 19.487], [7.945, 3.711, 19.435], [9.518, 8.606, 15.713], [0.339, 9.468, 17.155], [4.081, 3.949, 23.132], [8.082, 0.452, 21.549], [7.05, 9.203, 19.969], [8.039, 2.204, 23.508], [8.084, 7.45, 21.549], [0.323, 2.47, 18.334], [1.602, 5.856, 19.87], [6.67, 2.202, 22.034], [4.196, 9.176, 19.251], [8.666, 0.583, 14.406], [1.342, 0.604, 17.921], [2.832, 0.452, 21.545], [5.554, 0.452, 21.741], [9.335, 0.45, 23.132], [0.304, 0.452, 21.737], [1.417, 5.703, 22.028], [2.908, 7.618, 19.214], [5.229, 2.201, 23.558], [6.67, 9.201, 22.031], [7.919, 0.428, 19.315], [5.556, 7.451, 21.74], [9.332, 3.951, 23.135], [8.038, 9.204, 23.506], [7.844, 7.394, 19.446], [2.83, 3.952, 21.547], [10.479, 5.702, 23.556], [5.264, 4.314, 16.715], [9.204, 6.327, 16.821], [7.11, 10.172, 14.407], [4.391, 5.802, 17.105], [9.701, 9.515, 14.18], [6.763, 2.143, 19.946], [3.671, 5.582, 15.407], [7.975, 4.638, 16.221], [3.256, 6.912, 12.047], [5.753, 0.429, 13.795], [1.429, 7.711, 17.658], [7.267, 6.685, 15.058], [3.684, 7.676, 14.893], [6.933, 7.726, 17.725], [4.221, 0.637, 14.527], [7.989, 7.788, 16.28], [0.566, 10.429, 15.239], [7.956, 8.801, 13.526], [4.629, 4.02, 15.043]]}, "structure_after_r2SCAN": {"cell_angstrom": [10.5, 10.5, 29.0], "elements": "O O O O O O O O O Si O O Si Si O Si Si Si O O O O O O O Si O O O O O Si O O O O O O O O O O Si Si Si O Si O O O Si O O O Si Si O O Si Si Si O Si O Si Si O O Si O Si Si O Hf O O O O O O O Hf Hf O O O Hf Hf O Hf O O O Hf Hf O Hf O O O Hf O O O O O O Hf O O O O Hf O O Hf O Hf Hf O O O O Hf O Hf O O O O O Hf O Hf Hf O Hf Hf O Hf O Hf O O O O Al Al Al O O Hg O O O O Hg O Al Al O O Al", "tags": "1001000100101011101011011101100011011110001100100000001011101111101100002221211212211121211222111111121212112122211111221221121112222212212221221111111111111111111", "positions_angstrom": [[10.135, 3.759, 14.341], [7.977, 2.748, 7.069], [0.426, 9.484, 7.651], [2.884, 0.605, 13.269], [2.584, 2.646, 5.941], [4.185, 0.449, 6.403], [9.515, 9.741, 5.465], [2.619, 2.034, 10.77], [2.039, 4.202, 7.968], [7.746, 1.691, 8.264], [10.379, 9.728, 12.565], [6.371, 1.012, 7.808], [2.191, 0.87, 9.703], [0.568, 9.525, 6.025], [5.644, 4.305, 13.598], [5.298, 5.028, 9.847], [1.794, 6.15, 11.715], [9.56, 9.828, 8.439], [6.051, 0.27, 10.463], [1.297, 8.131, 5.527], [8.686, 6.2, 10.233], [3.373, 10.296, 9.891], [8.597, 4.931, 5.828], [0.314, 6.867, 11.86], [7.517, 2.291, 9.726], [0.417, 3.948, 12.964], [0.085, 3.268, 6.44], [8.279, 6.347, 12.711], [5.665, 6.201, 10.885], [8.351, 9.051, 7.684], [9.152, 0.88, 8.269], [5.559, 10.349, 7.061], [3.787, 2.909, 12.891], [9.878, 4.432, 11.807], [2.138, 6.81, 7.703], [0.722, 0.48, 10.309], [9.492, 9.272, 9.962], [6.522, 2.319, 12.119], [1.708, 4.936, 12.805], [9.245, 4.48, 8.411], [2.243, 1.184, 8.094], [7.773, 6.522, 7.779], [9.419, 5.998, 11.642], [4.812, 7.262, 11.727], [9.147, 3.828, 6.903], [1.614, 5.299, 5.645], [5.286, 3.348, 12.348], [8.038, 7.598, 5.442], [1.598, 0.23, 5.692], [6.657, 4.666, 9.038], [1.607, 3.85, 6.449], [4.051, 5.562, 8.961], [10.165, 6.702, 6.808], [6.602, 9.758, 5.921], [7.152, 1.352, 10.994], [1.216, 6.734, 6.368], [1.07, 2.414, 12.865], [5.689, 7.425, 13.084], [4.904, 9.791, 9.846], [2.69, 1.112, 6.524], [7.265, 7.27, 13.554], [1.78, 5.671, 10.172], [9.944, 10.306, 11.144], [4.853, 8.573, 10.862], [2.602, 1.903, 12.395], [8.066, 5.465, 8.959], [4.9, 3.822, 10.834], [8.601, 0.734, 11.43], [8.619, 6.443, 6.406], [5.19, 9.317, 8.292], [2.451, 5.576, 8.716], [8.099, 9.102, 6.072], [5.532, 3.951, 21.694], [4.062, 7.452, 23.082], [2.766, 2.205, 23.457], [3.882, 5.672, 18.752], [5.208, 9.201, 23.507], [7.046, 5.577, 19.792], [7.268, 3.146, 17.541], [8.061, 3.953, 21.504], [4.068, 0.574, 17.639], [6.648, 5.701, 21.985], [1.397, 2.204, 21.982], [9.702, 7.14, 19.229], [9.688, 4.291, 18.676], [9.892, 2.18, 16.564], [1.399, 9.203, 21.979], [0.194, 5.95, 18.082], [10.46, 2.201, 23.508], [2.825, 0.369, 19.265], [4.21, 7.557, 17.26], [2.767, 9.206, 23.454], [2.765, 5.707, 23.456], [4.062, 0.451, 23.084], [10.159, 1.713, 14.779], [4.196, 2.795, 18.923], [2.807, 4.1, 19.401], [3.968, 9.66, 15.531], [1.713, 2.23, 19.838], [1.547, 4.084, 17.816], [5.253, 9.367, 17.284], [2.812, 7.453, 21.497], [1.692, 9.232, 19.803], [5.206, 5.701, 23.507], [6.752, 9.215, 15.808], [8.016, 5.704, 23.461], [6.542, 0.537, 17.76], [5.331, 2.238, 17.442], [0.282, 3.954, 21.695], [4.42, 2.244, 15.467], [0.283, 7.454, 21.694], [10.46, 9.203, 23.507], [9.312, 7.453, 23.087], [9.237, 9.825, 18.219], [9.255, 1.964, 19.447], [7.921, 3.715, 19.404], [9.483, 8.6, 15.684], [0.295, 9.458, 17.129], [4.06, 3.951, 23.085], [8.062, 0.453, 21.502], [7.006, 9.212, 19.917], [8.018, 2.205, 23.462], [8.063, 7.452, 21.503], [0.29, 2.469, 18.298], [1.57, 5.858, 19.816], [6.649, 2.203, 21.987], [4.142, 9.174, 19.205], [8.596, 0.567, 14.382], [1.293, 0.591, 17.877], [2.811, 0.453, 21.498], [5.534, 0.453, 21.695], [9.314, 0.452, 23.086], [0.283, 0.453, 21.691], [1.397, 5.705, 21.981], [2.876, 7.61, 19.159], [5.208, 2.202, 23.512], [6.65, 9.203, 21.984], [7.883, 0.431, 19.273], [5.536, 7.452, 21.694], [9.312, 3.952, 23.088], [8.017, 9.205, 23.46], [7.821, 7.4, 19.412], [2.809, 3.953, 21.5], [10.459, 5.703, 23.509], [5.25, 4.331, 16.65], [9.189, 6.323, 16.751], [7.049, 10.147, 14.368], [4.374, 5.813, 17.058], [9.656, 9.518, 14.163], [6.738, 2.146, 19.893], [3.642, 5.606, 15.363], [7.932, 4.66, 16.232], [3.221, 6.9, 12.047], [5.692, 0.399, 13.749], [1.393, 7.704, 17.6], [7.226, 6.675, 15.044], [3.641, 7.7, 14.886], [6.904, 7.712, 17.691], [4.174, 0.638, 14.499], [7.957, 7.785, 16.254], [0.516, 10.442, 15.206], [7.926, 8.781, 13.501], [4.59, 4.038, 14.996]]}, "run_times": ["melt and quench of 2 cells with the learned potential PET-MAD, 64 runs (163 atoms): 2,232 to 5,127 s each on 4 vCPUs (AMD EPYC, Intel Xeon).", "r²SCAN relaxation, 123 runs (163 atoms): 96 to 1,731 s each on 16 vCPUs (AMD EPYC, Intel Xeon).", "HSE06 single point, 3 runs (163 atoms): 412 to 767 s each on 16 vCPUs (AMD EPYC, Intel Xeon)."]}